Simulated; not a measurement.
{"formula": "Rb2TeBr6", "space_group": "Fm-3m", "property": "an insulator's quasiparticle gap, as photoemission measures it", "method": {"name": "G₀W₀, starting from the crystal as relaxed in r²SCAN+rVV10", "program": "dft", "settings": {"start": "r²SCAN"}, "as_run": ["G₀W₀ from r²SCAN, by the DFT code, on the structure that r²SCAN+rVV10 relaxed in the DFT code, with the screening's full dependence on frequency and without spin–orbit coupling or phonons."], "by_quantity": ["band gap, least direct gap: G₀W₀ from r²SCAN"], "in_general": "One step of many-body perturbation theory corrects a starting functional's band edges for screened exchange and correlation. Excitons, phonons and spin–orbit coupling, which usually lower absorption edges, are left out. Started from r²SCAN it averaged 0.1 eV above 24 simple solids' measured gaps, and started from HSE06 0.3, scattering by 0.2. From r²SCAN, shallow filled d levels left gaps too narrow, by 1.4 eV in CuCl and 0.5 in ZnO, probably partly because our basis is incomplete. The DFT code calculates the quasiparticle levels. Our own scripts extrapolate them in plane waves and k-points, interpolate the corrections onto the crystal's denser bands, and for heavy atoms may estimate spin–orbit coupling from its effect in r²SCAN."}, "notes": ["G₀W₀ from r²SCAN, by the DFT code, on the structure that r²SCAN+rVV10 relaxed in the DFT code, with the screening's full dependence on frequency and without spin–orbit coupling or phonons."], "caution": "Some of these results are doubtful; see the notes after them.", "structure": {"cell": {"a": 10.701}, "sites": [["Rb", "8c", 0.25, 0.25, 0.25], ["Te", "4a", 0, 0, 0], ["Br", "24e", 0.2528, 0, 0]], "relaxed_in": "r²SCAN+rVV10", "starting_structure": "a calculated one from the Materials Project"}, "values": {"band_gap_by_G₀W₀_from_r²SCAN_in_eV": 3.29, "least_direct_gap_by_G₀W₀_from_r²SCAN_in_eV": 3.65, "excess_of_the_least_direct_gap_over_the_band_gap_by_G₀W₀_from_r²SCAN_in_eV": 0.36}, "notes_on_the_results": {"notes": ["Band gap by G₀W₀: 3.29 eV, indirect, from W to L. The least direct gap is 3.65 eV, at L.", "In r²SCAN without rVV10, G₀W₀'s two edge states lie 2.03 eV apart. With bare exact exchange in place of r²SCAN's exchange and correlation they would lie 7.1 eV apart, so screening takes back 3.8 eV. The quasiparticles' weights Z are 0.78 at the top and 0.79 at the bottom.", "Convergence: 16 k-points, with the screening and the empty bands cut off at 100 eV, give an unconverged 3.18 eV. Extrapolating the mesh, from 8 and 16 points, changes that by +0.04 eV. Extrapolating the basis, by runs with harder PAW files and cutoffs of up to 260 eV on a coarser mesh, and by a remainder that is fitted to higher cutoffs in small cells, changes it by +0.07 eV. An edge lies between the mesh's points, where the correction is interpolated. The numerical error is about ±0.07 eV, mostly from the basis.", "Spin–orbit coupling narrows r²SCAN's gap by 0.08 eV, and with its effect on each edge G₀W₀ would give about 3.20 eV."], "on_the_method": {"caveats": ["An edge lies between the mesh's points, where the correction is interpolated. The numerical error is about ±0.07 eV, mostly from the basis."], "uncertainty_of_the_calculation": {"band gap": "0.07 eV"}}}, "run_times": {"this_calculation": ["G₀W₀@r²SCAN quasiparticle energies with their ground state, 5 runs (9 atoms): from 11 s (1 k-point, 734 bands, 100 eV screening cutoff) to 27 s (1 k-point, 1,542 bands, 165 eV screening cutoff) on 4 vCPUs (Intel Xeon), summing to 96 s.", "G₀W₀@r²SCAN quasiparticle energies with their ground state (9 atoms, 1 k-point, 2,984 bands, 260 eV screening cutoff): 2.3 min on 16 vCPUs (Intel Xeon).", "r²SCAN+rVV10 single point with band energies (9 atoms, 3×3×3 k-mesh, bands at 1 k-point): 5 s on 4 vCPUs (Intel Xeon).", "r²SCAN single point, 2 runs (9 atoms): 5 s (5×5×5 k-mesh) and 7 s (3×3×3 k-mesh) on 4 vCPUs (Intel Xeon).", "r²SCAN single point with band energies, 2 runs (9 atoms, 3×3×3 k-mesh): 6 s (bands at 22 k-points) and 10 s (bands at 13 k-points) on 4 vCPUs (Intel Xeon).", "r²SCAN+SOC single point with band energies (9 atoms, 3×3×3 k-mesh, with a search for the band edges over many further k-points): 5 s on 16 vCPUs (AMD EPYC).", "Together these used 47 vCPU-minutes."]}}